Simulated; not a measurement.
{"formula": "Tl5YF8", "space_group": "I-4", "property": "refractive index and optical absorption", "method": {"name": "r²SCAN by independent particles, moved to HSE06's gap, without excitons, local fields, phonons or spin–orbit coupling", "program": "dft", "known_error": "In our tests on 54 crystals with direct gaps over 1.2 eV, it missed the refractive index measured below the gap by 3% on average, while Abbe numbers were about a quarter too high, and absorption near the edge was often only half the measured."}, "notes": ["If p, d or f levels of Tl form a band edge, spin–orbit coupling mixes them, which can shrink the spread between polarisations.", "The onsets share the error of HSE06's gap. In our tests on ten halides of Tl or Pb, HSE06 without spin–orbit coupling missed the measured gap by 0.3 eV on average, either way.", "In our tests on five halides of Tl or Pb, HSE06's gap with the coupling was 0.4 to 1.0 eV narrower than the measured one.", "The remaining notes are on the crystal's structure and ground state.", "The gap of a halide in r²SCAN is typically 25 to 35% too narrow, by our tests.", "With spin–orbit coupling a gap in r²SCAN is usually too narrow, so it needn't be nearer the real one than the gap without."], "caution": "Some of these results are doubtful; see the notes after them.", "values": {"refractive_index_at_long_wavelengths": 1.98, "electronic_permittivity": 3.93, "refractive_index_at_589_nm": 2.05, "refractive_index_at_589_nm_by_polarisation": {"across c": 2.05, "along c": 2.06}, "birefringence_at_long_wavelengths": 0.015, "birefringence_at_589_nm": 0.019, "abbe_number": 19, "onset_of_direct_absorption_at_1_per_μm_eV": 3.98, "onset_above_band_gap_eV": 0.01, "onset_of_direct_absorption_at_10_per_μm_eV": 4.43, "direct_absorption_at_589_nm_per_μm": 0, "efficiency_of_an_ideal_solar_cell_0.5_μm_thick_by_direct_absorption_percent": 0.0}, "structure": {"cell": {"a": 7.783, "c": 8.491}, "sites": [["Tl", "2a", 0, 0, 0], ["Tl", "8g", 0.1084, 0.2622, 0.6255], ["Y", "2c", 0, 0.5, 0.25], ["F", "8g", 0.0607, 0.3375, 0.0289], ["F", "8g", 0.0783, 0.232, 0.3299]], "relaxed_in": "r²SCAN", "starting_structure": "a calculated one from the Alexandria database"}, "ground_state": {"method": "r²SCAN", "program": "dft", "energy_above_hull_meV_per_atom": 24, "magnetic_order": "none"}, "notes_on_the_results": {"notes": ["Every transition is moved up by 0.47 eV, which makes the least direct gap 3.97 eV, as in HSE06. That is also its band gap.", "The transition across r²SCAN's least direct gap, at Γ, is allowed: its Kane energy 2|p|²/m is 1.05 eV, as a mean over polarisations (0.00 across c and 3.2 along c).", "Some polarisation reaches 1 per μm at 3.97 eV, and at 4.06 eV all of them do, a spread of 0.09 eV. By axis, it is first reached at 4.06 eV across c and 3.97 eV along c.", "Up to 11 eV, the mean ε₂, smoothed by 0.1 eV, has peaks of 5.0 at 5.2 eV, 4.2 at 7.1 eV and 3.5 at 9.1 eV.", "Spin–orbit coupling, which is left out, narrows the least direct gap by 0.17 eV, and may move the onsets by as much."]}, "run_times": {"this_property": ["HSE06 single point with band energies (14 atoms, 3×3×3 k-mesh, bands at 4 k-points): 16 s on 16 vCPUs (Intel Xeon).", "r²SCAN single point with independent-particle optics (14 atoms, 4×4×4 k-mesh, 122 bands, k·p interpolation between the k-points): 30 s on 4 vCPUs (Intel Xeon).", "r²SCAN single point with independent-particle optics (14 atoms, 4×4×4 k-mesh, 1 k-point for the optics, 30 empty bands): 14 s on 4 vCPUs (Intel Xeon).", "Together these used 7.2 vCPU-minutes."]}}